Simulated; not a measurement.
{"formula": "LaAgSb2", "space_group": "P4/nmm", "property": "a first look at the mean thermal expansion and, from orthorhombic up, each axis's", "method": {"name": "quasi-harmonic phonons in a learned potential, starting from the crystal as relaxed in r²SCAN+rVV10", "program": "the learned potential PET-OMat", "settings": {"potential": "PET-OMat"}, "run_in": "PET-OMat", "by_quantity": ["bulk modulus: PET-OMat, Reuss's bound at 300 K, on a structure that the potential relaxed and DFT didn't", "Grüneisen parameter: PET-OMat, quasi-harmonic to first order, on a structure that the potential relaxed and DFT didn't, at 300 K", "heat capacity: PET-OMat, quasi-harmonic to first order, at constant pressure, on a structure that the potential relaxed and DFT didn't, at 300 K", "linear thermal expansion: PET-OMat, quasi-harmonic to first order, on a structure that the potential relaxed and DFT didn't, at 300 K; a mean over directions"], "in_general": "The potential, not DFT, relaxes the crystal, whose phonons are calculated with it pulled and pushed. Grüneisen's relation gives the expansion, at the volume of 0 K. A potential's phonons can change erratically with strain. Which axis expands most is often wrong. The potential gives the forces and stresses. Our own scripts relax the crystal and take its compliance and force constants by finite differences, phonopy interpolates those, and the scripts sum over the modes.", "caveats": ["This first-order formula was chosen here over the full quasi-harmonic one because it matched measured expansions better, and this crystal may have been among those compared."]}, "caution": "Some of these results are doubtful; see the notes after them.", "values": {"mean_linear_thermal_expansion_at_300_K_by_a_learned_potential_in_10⁻⁶/K": 18.9, "mean_linear_thermal_expansion_from_300_to_1000_K_by_a_learned_potential_in_10⁻⁶/K": null, "mean_Grüneisen_parameter_at_300_K_by_a_learned_potential": 2.16, "thermal_pressure_coefficient_at_300_K_by_a_learned_potential_in_MPa/K": 3.26, "Reuss_bulk_modulus_at_300_K_by_a_learned_potential_in_GPa": "56.8 (and 57.7 at 0 K without vibrations)", "heat_capacity_at_constant_pressure_at_300_K_by_a_learned_potential_in_J/(K·mol_of_atoms)": 25.4, "thermal_expansion_along_a_at_300_K_by_a_learned_potential_in_10⁻⁶/K": 17.8, "thermal_expansion_along_b_at_300_K_by_a_learned_potential_in_10⁻⁶/K": 17.8, "thermal_expansion_along_c_at_300_K_by_a_learned_potential_in_10⁻⁶/K": 21.1}, "structure": {"origin_choice": 2, "cell": {"a": 4.388, "c": 10.976}, "sites": [["La", "2c", 0.25, 0.25, 0.2612], ["Ag", "2a", 0.75, 0.25, 0], ["Sb", "2b", 0.75, 0.25, 0.5], ["Sb", "2c", 0.25, 0.25, 0.832]], "relaxed_in": "r²SCAN+rVV10", "starting_structure": "a calculated one from the Materials Project"}, "notes_on_the_results": {"notes": ["Thermal expansion, quasi-harmonic to first order, in the learned potential PET-OMat, which learned PBE. The potential itself relaxed the crystal, to 26.82 Å³ per atom, and every value here is for that structure, which DFT didn't relax. The phonons are on a dense mesh, with the crystal pulled and pushed a little. The axes are those of its cell in P4/nmm, with a = 4.44 and c = 10.87 Å. The values along them are very unsure: the length of our pulls alone can part two equivalent directions by 10 × 10⁻⁶/K, as it did when hcp Zr was treated as orthorhombic. It leaves out electrons, spins, defects, melting and other changes of phase, and any anharmonicity beyond the modes' shift with strain.", "At 300 K the mean linear coefficient is 18.9 × 10⁻⁶/K: 17.8 across c and 21.1 along c. The mean coefficient is 16.5 at 100 K, 18.5 at 200 K, 19.0 at 400 K, 19.1 at 500 K and 19.2 at 700 K. By 1000 K its length along an axis has changed by over 1.7%, beyond which this first-order theory isn't trusted. At face value, and if the crystal stays solid, it gives an average of 19.1 from 300 to 1000 K, which isn't counted as a result. The modes and the stiffness are kept as at 0 K, so a real crystal's coefficient usually rises further when hot.", "At 300 K the coefficient is the mean Grüneisen parameter, 2.16, times the heat capacity, 1.51 J/(K cm³), over three times the bulk modulus, 57.5 GPa by Reuss's bound, all at the volume that zero-point motion gives at 0 K. The first two multiply to the thermal pressure coefficient, by which the pressure rises at fixed volume: 3.26 MPa/K.", "The lowest third of the modes, at 60 cm⁻¹ on average and with 47% of their kinetic energy on Sb, have a Grüneisen parameter of 2.28, and add 6.7 × 10⁻⁶/K to the mean coefficient. For the middle third (92 cm⁻¹, 44% on Sb) those are 2.20 and 6.4, and for the highest (128 cm⁻¹, 59% on Sb) 2.00 and 5.8.", "If the cell were held, the thermal pressure would grow by 3.46 across c and 3.04 along c, in MPa/K. The compliances that turn that into strain, at the volume of 0 K, are S₁₁ + S₁₂ = 9.37, S₁₃ = −4.79 and S₃₃ = 17.8 per TPa.", "Zero-point motion changes the static crystal's volume by +0.38%, and warming to 300 K by a further +1.39%. That takes the bulk modulus from the static crystal's 57.7 GPa to 56.8. The heat capacity at 300 K is 24.5 J/(K·mol of atoms) at constant volume, and 25.4 at constant pressure."], "on_the_method": {"caveats": ["The phonons are on a dense mesh, with the crystal pulled and pushed a little. The axes are those of its cell in P4/nmm, with a = 4.44 and c = 10.87 Å. The values along them are very unsure: the length of our pulls alone can part two equivalent directions by 10 × 10⁻⁶/K, as it did when hcp Zr was treated as orthorhombic. It leaves out electrons, spins, defects, melting and other changes of phase, and any anharmonicity beyond the modes' shift with strain."]}}, "run_times": {"this_calculation": ["The learned potential PET-OMat, relaxation (8 atoms): 9 s on 4 vCPUs (Intel Xeon).", "The learned potential PET-OMat, relaxation, and quasi-harmonic phonons in supercells (8-atom unit cell): 78 s on 4 vCPUs (Intel Xeon).", "Together these used 5.8 vCPU-minutes."]}}